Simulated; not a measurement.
{"formula": "Tl2PdBr2Cl2", "space_group": "Cmmm", "property": "band gap", "method": {"name": "HSE06, without phonons or spin–orbit coupling, but for the values that name the coupling", "program": "dft", "known_error": "We have no test on such crystals, and in our tests on nine compounds of Pd, Pt or Ir without moments, none an oxide, fluoride or chloride, HSE06 missed the measured gap by 0.3 eV on average, either way."}, "notes": ["The change that spin–orbit coupling makes to the gap is from HSE06 made self-consistent with it.", "In our tests on five halides of Tl or Pb, HSE06's gap with the coupling was 0.4 to 1.0 eV narrower than the measured one.", "Coordinates of k are in the reciprocal axes of the conventional cell."], "structure": {"cell": {"a": 9.731, "b": 10.631, "c": 4.213}, "sites": [["Tl", "4e", 0.25, 0.25, 0], ["Pd", "2c", 0.5, 0, 0.5], ["Br", "4h", 0.2475, 0, 0.5], ["Cl", "4j", 0, 0.2825, 0.5]], "relaxed_in": "r²SCAN+rVV10", "starting_structure": "a calculated one, made by putting other elements into a structure from the Materials Project or the Crystallography Open Database and relaxing it with the learned potential PET-OMat"}, "values": {"band_gap_eV": 1.59, "gap_type": "indirect", "valence_top_at": "Γ", "conduction_bottom_at": "zone-boundary point k = (0, 1, 0)", "least_direct_gap_eV": 2.24, "least_direct_gap_at": "zone-boundary point k = (0, 1, 0)", "band_gap_with_spin_orbit_eV": 1.56, "least_direct_gap_with_spin_orbit_eV": 2.21}, "ground_state": {"method": "r²SCAN+rVV10", "program": "dft", "energy_above_hull_meV_per_atom": 10, "band_gap_eV": 0.74, "band_gap_with_spin_orbit_eV": 0.71, "magnetic_order": "none"}, "run_times": {"this_property": ["HSE06 single point with band energies (7 atoms, 105 k-points, bands at 5 k-points): 19 s on 16 vCPUs (Intel Xeon).", "HSE06 single point (7 atoms, 16 k-points): 7 s on 16 vCPUs (Intel Xeon).", "HSE06+SOC single point (7 atoms, 16 k-points): 40 s on 16 vCPUs (Intel Xeon).", "Together these used 18 vCPU-minutes."]}}